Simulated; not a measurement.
{"material": "amorphous As₂₄Se₆₈Te₈", "family": "selector and phase-change alloys", "design": {"base": "Se", "second": "As", "second_percent": 24, "third": "Te", "third_percent": 8, "fourth": null, "fourth_percent": 0}, "nominal_atomic_percent": {"As": 24.0, "Se": 68.0, "Te": 8.0}, "method": "One cell of this glass, which learned potentials quenched from the melt and DFT then relaxed. One cell's values scatter about the glass's. The melts were cooled under a load, which was chosen to bring six trial glasses near their measured densities. So fast a quench leaves more disorder than a real glass has, and the composition may really crystallise or unmix. The cells were relaxed in r²SCAN+rVV10 at one k-point, without spin, first by VASP and then more tightly by our DFT code, which moved this cell's atoms by up to 0.08 Å. The density, the neighbours, the spectrum and HSE06's levels are our DFT code's, of the cells as it left them. The moduli, the formation energy and any dielectric constant are VASP's, of the cells as VASP had left them. A cell counts as relaxed if no force is over 0.15 eV/Å. A learned potential proposes how the ions follow a strain or a field, and directions in which it slides are pinned. That can leave one cell's modulus a fifth too high. The moduli are Voigt's averages, an upper bound. Neighbours are counted within 0.4 Å of the sum of their covalent radii but not across four-membered rings, and their means are over the atoms. The mean bond length averages each kind of bond's median. The formation energy is from the elements' crystals and molecules, whose runs had their own cutoff and k-meshes, with no correction. The electrons' responses are plain r²SCAN's. The spectrum is our DFT code's, of independent electrons on a 2×2×2 mesh, with the empty bands raised by HSE06's shift. Tauc's line is fitted where α is 100,000 to 400,000 per cm. The index is at 1550 nm, from that spectrum alone. The index leaves out the defects' absorption, below the Tauc gap or under 0.25 eV in r²SCAN. From that cut up to the foot of the range of Tauc's fit, or to 0.2 eV above the cut if that is higher, ε₂ is capped by a curve of Tauc's form, (1 − cut/E)², which is scaled to meet the spectrum there, so that ε₂ falls to zero with no step. That shape is a choice. The cut, and the share of ε₂ that the cap keeps, are the whole glass's. A nearly gapless cell's index can be a fifth from the others'.", "check_against_measurements": {"summary": "Against measurements on chalcogenide films and glasses, this method's mean error, and its root-mean-square error in a change, were: density 3% low and 4% (32 cases, and 1 with no value); Young's modulus 14% low and 20% (32 cases); index 7% high and 11% (18 cases); dielectric constant κ 4% high and 24% (8 cases, and 2 with no value); Tauc gap 22% low and 29% (27 cases). Over amorphous materials of all sorts, they were 1% high and 2% for 50 bond lengths, and 1% high and 13% for 53 coordination numbers. Between like materials the Tauc gap did no better than predicting no change. There were too few cases to judge dielectric constant κ. No formation energy or thermal conductivity was compared. The check didn't have the cap on the spectrum, or our DFT code's relaxation, spectra and levels, so the errors with those are untested.", "properties": {"density": {"bar": "met", "least_change_taken_as_resolved": "10%"}, "Young's modulus": {"bar": "missed, with an error in a change of 20%, against a bar of 13% and 44% for predicting no change", "least_change_taken_as_resolved": "22%"}, "refractive index": {"bar": "missed, with an error in a change of 11%, against a bar of 3.5% and 22% for predicting no change", "least_change_taken_as_resolved": "13%"}, "mean bond length": {"bar": "missed, with an error in a change of 2.7% among films, against a bar of 2% and 22% for predicting no change", "least_change_taken_as_resolved": "4%"}, "mean coordination number": {"bar": "missed, with an error in a change of 13% (15% among films), against a bar of 10% and 69% for predicting no change", "least_change_taken_as_resolved": "17%"}}, "failed": {"Tauc gap, between like materials": "an error in a change of 29%, against a bar of 9% and 24% for predicting no change"}}, "atoms_in_the_cell": {"As": 24, "Se": 68, "Te": 8}, "density_g_per_cm3": 4.448, "youngs_modulus_gpa": null, "mean_coordination": 2.24, "mean_bond_length_angstrom": 2.433, "formation_energy_ev_per_atom": 0.022, "static_dielectric_constant": 11.261, "refractive_index": 2.891, "tauc_gap_ev": 1.389, "bulk_modulus_gpa": null, "shear_modulus_gpa": null, "electronic_dielectric_constant": 8.303, "hse06_gap_between_levels_at_gamma_ev": 0.976, "failures": [], "structure_from_the_learned_potential": {"cubic_cell_side_angstrom": 14.483, "positions_angstrom": {"As": [[1.634, 10.862, 13.99], [4.386, 9.394, 0.466], [8.491, 3.033, 5.734], [2.885, 1.988, 13.468], [8.762, 5.82, 8.073], [2.455, 13.196, 1.624], [11.67, 7.564, 6.919], [6.505, 2.273, 2.462], [7.391, 9.696, 6.627], [0.099, 6.527, 12.901], [9.557, 10.857, 9.825], [11.032, 5.74, 2.775], [4.448, 7.755, 4.86], [5.1, 12.021, 7.472], [6.657, 1.552, 13.208], [3.504, 3.806, 10.751], [2.633, 10.393, 4.535], [12.645, 3.685, 12.416], [6.603, 9.914, 12.681], [12.025, 13.01, 9.469], [0.157, 5.772, 2.953], [11.462, 2.232, 3.672], [4.684, 12.661, 10.947], [6.648, 4.772, 11.654]], "Se": [[1.169, 11.131, 1.859], [10.839, 0.209, 2.479], [9.779, 3.691, 2.707], [3.406, 9.164, 6.509], [7.581, 14.168, 11.897], [11.756, 13.809, 11.818], [14.137, 9.201, 5.53], [8.783, 11.528, 3.677], [8.468, 3.378, 8.098], [1.671, 13.299, 13.779], [13.715, 6.372, 6.226], [5.389, 11.451, 14.097], [5.789, 3.127, 10.155], [13.336, 1.954, 10.737], [4.892, 8.21, 12.926], [14.396, 12.617, 5.081], [2.822, 8.397, 3.214], [13.877, 10.105, 13.262], [0.186, 1.757, 1.388], [0.415, 4.145, 13.161], [9.846, 6.858, 0.914], [4.145, 1.856, 2.006], [4.671, 11.594, 3.979], [4.692, 0.385, 13.863], [11.776, 9.205, 5.128], [12.822, 14.114, 5.856], [3.492, 2.31, 4.3], [0.11, 11.077, 6.871], [9.734, 12.983, 8.705], [5.133, 13.928, 8.914], [12.082, 11.321, 1.966], [10.504, 11.968, 12.603], [6.366, 6.714, 2.197], [2.708, 11.3, 10.329], [7.069, 0.406, 3.865], [7.807, 5.821, 0.534], [1.878, 7.171, 11.383], [8.584, 9.297, 4.536], [9.106, 4.771, 11.365], [12.9, 5.1, 1.387], [12.985, 4.176, 5.532], [6.877, 6.353, 6.68], [9.733, 11.078, 1.628], [6.497, 6.895, 10.409], [4.061, 4.031, 13.327], [8.52, 12.778, 13.576], [2.583, 1.648, 11.081], [7.769, 1.037, 0.825], [6.405, 9.008, 1.785], [6.747, 1.366, 5.971], [9.202, 9.129, 8.104], [0.888, 0.097, 2.901], [1.419, 13.83, 8.065], [0.477, 3.788, 4.33], [3.354, 5.81, 5.799], [11.984, 10.633, 9.821], [10.372, 1.548, 5.722], [6.134, 10.8, 10.447], [4.812, 3.939, 5.335], [7.392, 12.116, 6.686], [12.35, 5.584, 11.102], [13.47, 0.549, 14.24], [4.038, 13.166, 5.616], [1.806, 7.164, 0.175], [9.691, 2.492, 11.289], [10.06, 6.013, 6.016], [0.89, 6.984, 9.243], [2.06, 5.297, 1.568]], "Te": [[0.817, 12.97, 10.49], [4.943, 6.418, 8.412], [11.058, 1.276, 0.204], [0.069, 1.28, 7.23], [0.123, 4.527, 9.345], [11.239, 2.312, 9.252], [12.945, 9.173, 0.94], [2.304, 3.321, 8.074]]}}, "structure_relaxed_by_dft": {"cubic_cell_side_angstrom": 14.513, "positions_angstrom": {"As": [[1.559, 10.786, 14.042], [4.461, 9.439, 0.465], [8.434, 2.916, 5.794], [2.928, 1.788, 13.356], [8.762, 5.785, 8.121], [2.399, 13.178, 1.672], [11.647, 7.592, 7.041], [6.55, 2.249, 2.484], [7.419, 9.687, 6.65], [0.08, 6.418, 13.12], [9.707, 10.9, 9.852], [11.112, 5.677, 2.802], [4.386, 7.724, 4.886], [5.109, 12.036, 7.44], [6.69, 1.572, 13.262], [3.704, 4.04, 11.027], [2.58, 10.396, 4.48], [12.757, 3.518, 12.435], [6.663, 9.797, 12.566], [12.119, 13.134, 9.445], [0.219, 5.727, 2.983], [11.439, 2.102, 3.777], [4.668, 12.615, 10.959], [6.812, 4.973, 11.714]], "Se": [[1.071, 11.116, 1.872], [10.822, 0.152, 2.475], [9.82, 3.632, 2.837], [3.275, 9.151, 6.482], [7.662, 14.297, 11.843], [11.868, 13.907, 11.789], [14.203, 9.221, 5.727], [8.77, 11.499, 3.689], [8.471, 3.326, 8.168], [1.774, 13.217, 13.825], [13.697, 6.322, 6.292], [5.617, 11.378, 14.069], [5.921, 3.363, 10.224], [13.453, 2.1, 10.565], [4.874, 8.197, 12.957], [14.441, 12.653, 5.043], [2.805, 8.395, 3.185], [13.814, 10.155, 13.266], [0.384, 1.783, 1.255], [0.499, 4.04, 13.154], [9.898, 6.668, 0.889], [4.19, 1.923, 1.934], [4.659, 11.587, 3.989], [4.762, 0.275, 13.817], [11.855, 9.219, 5.266], [12.821, 14.097, 5.865], [3.357, 2.369, 4.163], [0.184, 11.209, 6.91], [9.8, 13.044, 8.766], [5.13, 13.9, 8.948], [12.022, 11.262, 1.987], [10.593, 12.092, 12.579], [6.43, 6.707, 2.333], [2.617, 11.409, 10.307], [7.025, 0.347, 3.875], [7.798, 5.703, 0.667], [1.674, 7.087, 11.383], [8.613, 9.267, 4.563], [9.25, 4.873, 11.51], [12.985, 5.012, 1.44], [12.898, 4.198, 5.449], [6.919, 6.368, 6.7], [9.667, 11.074, 1.605], [6.696, 7.101, 10.398], [4.104, 3.868, 13.469], [8.578, 12.894, 13.506], [2.738, 1.859, 10.917], [7.819, 1.002, 0.819], [6.476, 8.973, 1.784], [6.641, 1.293, 5.988], [9.275, 9.136, 8.107], [0.844, 0.152, 2.881], [1.49, 14.069, 7.971], [0.464, 3.753, 4.405], [3.243, 5.834, 5.854], [12.133, 10.739, 9.749], [10.265, 1.376, 5.776], [6.126, 10.763, 10.409], [4.609, 3.927, 5.425], [7.413, 12.104, 6.671], [12.465, 5.548, 11.228], [13.553, 0.557, 14.272], [4.053, 13.2, 5.588], [1.962, 7.014, 0.167], [9.753, 2.575, 11.311], [10.119, 5.952, 6.105], [0.44, 7.296, 9.418], [2.135, 5.193, 1.627]], "Te": [[0.927, 13.293, 10.42], [5.075, 6.615, 8.518], [11.151, 1.274, 0.245], [14.451, 1.362, 7.145], [14.121, 4.831, 8.996], [11.182, 2.429, 9.174], [12.951, 9.179, 0.914], [1.927, 3.664, 8.213]]}}, "structure_as_vasp_had_left_it": {"cubic_cell_side_angstrom": 14.513, "positions_angstrom": {"As": [[1.575, 10.809, 14.057], [4.46, 9.451, 0.49], [8.432, 2.923, 5.788], [2.925, 1.814, 13.387], [8.755, 5.784, 8.123], [2.392, 13.208, 1.692], [11.648, 7.587, 7.045], [6.532, 2.26, 2.483], [7.422, 9.668, 6.657], [0.085, 6.434, 13.096], [9.704, 10.899, 9.85], [11.104, 5.697, 2.786], [4.385, 7.708, 4.875], [5.111, 12.028, 7.461], [6.687, 1.598, 13.253], [3.683, 4.016, 10.999], [2.592, 10.406, 4.492], [12.751, 3.537, 12.424], [6.673, 9.813, 12.598], [12.14, 13.109, 9.443], [0.208, 5.734, 2.98], [11.43, 2.119, 3.749], [4.673, 12.63, 10.978], [6.808, 4.937, 11.699]], "Se": [[1.079, 11.132, 1.887], [10.812, 0.167, 2.45], [9.805, 3.652, 2.822], [3.312, 9.151, 6.484], [7.652, 14.304, 11.841], [11.861, 13.908, 11.78], [14.208, 9.204, 5.736], [8.778, 11.498, 3.706], [8.481, 3.317, 8.167], [1.768, 13.246, 13.84], [13.69, 6.31, 6.298], [5.623, 11.396, 14.096], [5.906, 3.344, 10.189], [13.462, 2.098, 10.562], [4.879, 8.211, 12.98], [14.41, 12.631, 5.035], [2.791, 8.403, 3.192], [13.83, 10.155, 13.283], [0.358, 1.791, 1.259], [0.5, 4.055, 13.142], [9.895, 6.686, 0.864], [4.174, 1.906, 1.931], [4.669, 11.603, 3.992], [4.766, 0.297, 13.829], [11.86, 9.214, 5.267], [12.805, 14.086, 5.862], [3.349, 2.366, 4.167], [0.174, 11.201, 6.911], [9.825, 13.028, 8.738], [5.142, 13.904, 8.957], [12.022, 11.276, 1.995], [10.578, 12.097, 12.571], [6.435, 6.703, 2.327], [2.633, 11.399, 10.321], [7.028, 0.354, 3.867], [7.798, 5.717, 0.643], [1.705, 7.087, 11.373], [8.629, 9.261, 4.572], [9.25, 4.867, 11.472], [12.977, 5.024, 1.426], [12.886, 4.196, 5.441], [6.907, 6.355, 6.699], [9.667, 11.079, 1.618], [6.671, 7.087, 10.411], [4.11, 3.892, 13.451], [8.571, 12.909, 13.508], [2.715, 1.834, 10.946], [7.823, 1.04, 0.813], [6.476, 8.976, 1.81], [6.644, 1.292, 5.984], [9.281, 9.118, 8.113], [0.807, 0.16, 2.888], [1.469, 14.014, 7.978], [0.453, 3.753, 4.396], [3.235, 5.826, 5.851], [12.132, 10.716, 9.773], [10.265, 1.382, 5.754], [6.136, 10.776, 10.435], [4.609, 3.927, 5.413], [7.419, 12.089, 6.691], [12.453, 5.559, 11.209], [13.545, 0.565, 14.258], [4.062, 13.202, 5.605], [1.952, 7.031, 0.169], [9.773, 2.571, 11.298], [10.11, 5.955, 6.103], [0.501, 7.246, 9.385], [2.128, 5.207, 1.623]], "Te": [[0.9, 13.249, 10.435], [5.061, 6.609, 8.522], [11.141, 1.296, 0.22], [14.471, 1.339, 7.141], [14.161, 4.775, 9.013], [11.197, 2.423, 9.154], [12.965, 9.189, 0.938], [1.969, 3.599, 8.196]]}}, "notes_on_the_results": {"why_null": "Values of youngs_modulus_gpa, bulk_modulus_gpa and shear_modulus_gpa that aren't known to be sound are left out."}, "run_times": ["melt and quench on a learned NEP in LAMMPS, and an anneal on PET-MAD-S 1.6, 6 runs (100 atoms): 1,035 to 1,100 s each on 4 vCPUs (AMD EPYC).", "r²SCAN+rVV10 relaxation in our DFT code, 6 runs (100 atoms): 114 to 777 s each on 8 vCPUs (AMD EPYC, Intel Xeon).", "r²SCAN optical spectrum and HSE06 levels in our DFT code, 6 runs (100 atoms): 113 to 156 s each on 16 vCPUs (AMD EPYC)."]}